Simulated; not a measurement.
{"formula": "CsKTcO4", "space_group": "P2_1/m", "property": "Bader charges", "method": {"name": "r²SCAN, with Bader's analysis of the density", "program": "our DFT code", "known_error": "In our tests on over 100 crystals, our DFT code's and VASP's mean charges of an element differed by 0.01 e in the median, and by about 0.3 e at most, in perchlorates, where our DFT code's match a calculation with all the electrons."}, "notes": ["A Bader charge is not an oxidation state: in a salt it's usually smaller, and in an alloy it also counts how the atoms share the space.", "Our own script averages the atoms' charges, and gives any maximum of the density on a bond between two like atoms of a non-metal or metalloid to those atoms.", "The remaining notes are on the crystal's structure and ground state.", "r²SCAN can choose the wrong magnetic order, or give one to a crystal that really has none."], "caution": "The crystal's structure or ground state is in some doubt; see the notes after the results.", "values": {"mean_charges_e": {"Cs": 0.89, "K": 0.87, "Tc": 2.32, "O": -1.02}, "mean_basin_volumes_Å3": {"Cs": 37.1, "K": 20.1, "Tc": 12.2, "O": 19.4}}, "structure": {"cell": {"a": 6.565, "b": 6.397, "c": 7.874, "beta": 108.42}, "sites": [["Cs", "2e", 0.2007, 0.25, 0.4367], ["K", "2e", 0.2989, 0.25, 0.9573], ["Tc", "2e", 0.7501, 0.25, 0.8227], ["O", "2e", 0.9235, 0.25, 0.0452], ["O", "2e", 0.9207, 0.25, 0.6872], ["O", "4f", 0.4273, 0.5337, 0.221]], "relaxed_in": "r²SCAN", "starting_structure": "a calculated one from the Alexandria database"}, "ground_state": {"method": "r²SCAN", "program": "our DFT code", "energy_above_hull_meV_per_atom": 32, "magnetic_order": "ferromagnetic", "kind_of_order_is_decided_in_this_method": false}, "notes_on_the_results": {"notes": ["The basins leave out 6% of the cell, where the density is under 0.001 electrons per bohr³.", "The remaining notes are on the crystal's structure and ground state.", "The magnetic order is undecided, since the lowest states are too close to rank with confidence.", "Without a U, the gap in r²SCAN of a compound with moments on an open d shell can be several times too narrow."]}, "run_times": {"this_property": ["Our DFT code, r²SCAN single point with Bader charges (14 atoms, 120 k-points, spin-polarised): 34 s on 16 vCPUs (Intel Xeon)."]}}